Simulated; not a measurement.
{"formula": "Tl4Y3PaTe8", "space_group": "R-3m", "property": "electric field gradients and quadrupole couplings", "method": {"name": "r²SCAN+rVV10", "program": "dft", "known_error": "In our tests on 74 crystals, none a known magnet or with a U, 83 quadrupole couplings lay typically 10% from the measured ones, but small ones can be far off, and in four salts with nearly degenerate d orbitals Fe's Mössbauer splittings were mostly 1.6 to 3 times too large."}, "notes": ["The gradients are for atoms at rest. Vzz is the tensor's principal value of largest size. A site's number counts its element's sites in the structure's order.", "Spin–orbit coupling is left out, which can move the gradients at and beside Tl, Pa and Te. In our tests it moved some heavy elements' by next to nothing, and Bi's in Bi₂Se₃ by over half.", "We haven't compared a gradient at Tl1 and Tl2 with measurement, so the known error doesn't cover it.", "The remaining notes are on the crystal's structure and ground state.", "Few compounds of Pa have been made, so a missing competing phase is likelier than usual.", "A partly filled 5f shell has several states in r²SCAN, and a calculation can end in one that is up to 0.1 eV per atom above the lowest, with another gap and another ranking of the magnetic orders. In our tests, r²SCAN's volumes for metals with moments on uranium, plutonium or americium ran from 6% too small to 15% too large.", "The ground state's moments on protactinium are the spins alone, without the orbital moments that spin–orbit coupling brings. The real moments on protactinium, and their order, may be quite different, and in many such metals they vanish.", "r²SCAN+rVV10 can give a metal moments that are too large, or that the real one lacks, and can choose the wrong order."], "caution": "Some of these results are doubtful; see the notes after them.", "values": {"sites": {"Tl1": {"Vzz_1e21_V_per_m2": -3.67, "asymmetry": 0.03}, "Tl2": {"Vzz_1e21_V_per_m2": 2.38, "asymmetry": 0.77}, "Y": {"Vzz_1e21_V_per_m2": -0.59, "asymmetry": 0.1}, "Pa": {"Vzz_1e21_V_per_m2": null}, "Te1": {"Vzz_1e21_V_per_m2": 3.65, "asymmetry": 0.03, "Vzz_axis": "along c"}, "Te2": {"Vzz_1e21_V_per_m2": 4.55, "asymmetry": 0.86}}}, "structure": {"cell": {"a": 8.833, "c": 24.424}, "sites": [["Tl", "3a", 0, 0, 0], ["Tl", "9e", 0.5, 0, 0], ["Y", "9d", 0.5, 0, 0.5], ["Pa", "3b", 0, 0, 0.5], ["Te", "6c", 0, 0, 0.2383], ["Te", "18h", 0.1646, 0.8354, 0.0937]], "relaxed_in": "r²SCAN+rVV10", "starting_structure": "a calculated one from the Alexandria database"}, "ground_state": {"method": "r²SCAN+rVV10", "program": "dft", "energy_above_hull_meV_per_atom": 26, "magnetic_order": "antiferromagnetic", "kind_of_order_is_decided_in_this_method": false}, "notes_on_the_results": {"notes": ["In 10²¹ V/m², Vzz comes out as −9.56 (asymmetry 0.08) at Pa. That isn't given as a value, since the f shell may be partly filled, and this calculation can't be relied on for which of its orbitals are filled.", "By Löwdin's projections, Te1's p orbital along the axis of Vzz holds 1.51 electrons, and the two across it 1.55 each on average; Te2's p orbital along the axis of Vzz holds 1.48 electrons, and the two across it 1.51 each on average. These counts move charge from anions to cations, so they compare only between sites with like neighbours, and to about 0.03 electron. In our tests an imbalance of under 0.2 electron followed the gradient poorly.", "At Tl1, Tl2 and Y, a coarser mesh of k-points may change the gradient by up to a quarter, or by 0.04 × 10²¹ V/m² where it is small.", "The gradients are those of the magnetic state, whose order, uneven filling of the orbitals or slight distortion can give a site a gradient or an asymmetry that the structure's symmetry forbids. Where it makes a site's atoms differ, the largest is given. Vzz runs from ±3.99 to 4.55 at Te2, from −2.30 to +2.38 at Tl2 and from −0.59 to −0.38 at Y.", "Where the asymmetry is near 1, Vzz's sign and axis say little.", "The remaining notes are on the crystal's structure and ground state.", "The magnetic order is undecided, since the lowest states are too close to rank with confidence.", "A distortion to a lower symmetry strains the crystal by up to 0.3%, which is averaged out in the structure that is given.", "The ground state's Fermi level lies about 0.3 eV above a gap of about 0.6 eV, with 4 electrons between them for every 32 atoms. DFT can miss strong correlation in the 5f bands of protactinium, so the real states at the Fermi level may be quite different.", "Spin–orbit coupling takes the ground state's density of states at the Fermi level from 0.18 to 0.22 per eV per atom."]}, "run_times": {"this_property": ["r²SCAN+rVV10 single point with electric field gradients, 2 runs (32 atoms, spin-polarised): 8.2 min (100 k-points) and 9.1 min (64 k-points) on 16 vCPUs (Intel Xeon).", "r²SCAN+rVV10 single point (32 atoms, 192 k-points, spin-polarised): 20 min on 16 vCPUs (Intel Xeon).", "Together these used 10 vCPU-hours."]}}